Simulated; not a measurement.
{"formula": "Cd3ZnO4", "space_group": "Pmn2_1", "property": "point defect", "of": {"defect": "In on Cd's site", "site": ["Cd", "4b", 0.2477, 0.3307, 0.498]}, "method": {"name": "r²SCAN supercell at one k-point, searched from several starting structures in PBEsol, corrected for its size, and set against HSE06's band edges", "program": "VASP 6.6.1, with our DFT code for the band edges and the permittivity, and pydefect 0.10.1 for the correction"}, "notes": ["Only the nearest neighbours are listed, so longer bonds may be left out.", "The remaining notes are on the crystal's structure and ground state.", "The gap of an oxide of Zn, Cd, In or tetravalent Sn in r²SCAN is often half the real one."], "caution": "Some of these results are doubtful; see the notes after them.", "values": {"host_band_gap_eV": 1.3, "stable_charges": [1, 0], "further_charges_may_be_stable": true, "transition_levels": [{"charges": "+1/0", "above_valence_band_eV": 1.29, "below_conduction_band_eV": 0.01, "kind": "shallow donor"}], "formation_energy_with_fermi_level_at_valence_band_top_eV": {"+1": -2.08, "0": -0.79}, "formation_energy_with_fermi_level_in_mid_gap_eV": -1.43, "growth_for_these_energies": {"favours_the_defect": "most", "chemical_potentials_from_elements_at_0_K_eV": {"In": -0.92, "Cd": 0.0}, "in_equilibrium_with": ["the phases into which the crystal would decompose, in its place", "elemental Cd", "solid CdO from the Materials Project", "solid CdIn₂O₄ from the Materials Project"]}}, "structure": {"cell": {"a": 7.052, "b": 6.117, "c": 5.57}, "sites": [["Cd", "2a", 0, 0.1581, 0], ["Cd", "4b", 0.2477, 0.3307, 0.498], ["Zn", "2a", 0, 0.8292, 0.4963], ["O", "2a", 0, 0.1361, 0.6028], ["O", "2a", 0, 0.8259, 0.1433], ["O", "4b", 0.233, 0.6771, 0.6003]], "relaxed_in": "r²SCAN", "starting_structure": "a calculated one from the Alexandria database"}, "ground_state": {"method": "r²SCAN", "program": "our DFT code", "energy_above_hull_meV_per_atom": 62, "magnetic_order": "none"}, "notes_on_the_results": {"notes": ["Its formation energy is below zero at every Fermi level, so either the crystal takes up this defect in bulk, or a competing phase that would limit it isn't listed.", "Charges from +1 to −1 were calculated, in a supercell of 64 atoms whose images lie 10.9 Å apart. There, at one mean-value k-point, away from Γ, VASP relaxed eleven defect structures with PBEsol, and then, with r²SCAN, the best at each charge that the defect held. A relaxation stops, often at its first step in the second functional, once it is predicted to gain under 4 meV more in the first or 8 meV in the second, and that gain is counted. One that runs out of steps may have up to 50 meV left. The size correction (after Kumagai and Oba) uses a static permittivity of 10.8 to 11.8 by axis, from our DFT code's perturbation theory with r²SCAN. That functional gives this crystal a direct gap of only 0.27 eV, so the permittivity is a rough one, from a coarse k-mesh that avoids the points of high symmetry. Of two sites it is on the one that is lowest at a charge of +1, by 0.03 eV in PBEsol. Its other charges were started only there, and on another site its levels may differ.", "Aligned by the mean electrostatic potential, HSE06's valence-band top lies 0.73 eV below r²SCAN's, and its conduction-band bottom 0.31 eV above r²SCAN's, whose gap is 0.26 eV with the supercell's settings. Unless it is said below, a deep level stays put while those edges move, so its depth changes by that edge's shift.", "The level (+1/0) is shallow: no deeper state of its electron was found by a search that began in PBEsol, and a hydrogen-like model with a calculated band mass of 0.11 free-electron masses binds it by roughly 0.012 eV.", "At a charge of +1, it has 4 O at 2.04 to 2.08 Å, where Cd had 4 O at 2.18 to 2.22 Å.", "These energies put the crystal 62 meV per atom above its competing phases of other formulas, so it is taken as level with them, which narrows the chemical potentials' range or fixes them.", "At a charge of −1 the extra electrons spread widely from each of the search's usual starting structures that settled in PBEsol, whose conduction band lies too low. So four distorted starting structures were relaxed again at a k-point where that band lies 0.90 eV higher. None gave a settled structure with those electrons localised in the gap. A DX centre isn't ruled out.", "O₂ is taken as no richer than at 1000 K and 1 bar, and all else is at 0 K. No growth is in equilibrium with so unstable a crystal. Its own atoms' chemical potentials are on average 0.06 eV higher than those that are used, and one element's may be many times that, which would shift the formation energies, but not the levels."], "on_the_method": {"known_error": "Twenty donors' levels were 0.15 eV from measured ones on average, but the seven deeper than 0.1 eV were 0.4 off and the worst 1.4; formation energies were 0.5 eV off for Schottky and Frenkel pairs, nearly all in halides, and a like calculation of neutral oxygen vacancies was 0.8 eV off."}}, "run_times": {"this_property": ["Our DFT code, r²SCAN single point (16 atoms, 48 k-points): 9 s on 4 vCPUs (AMD EPYC 9R45).", "Our DFT code, HSE06 single point (16 atoms, 64 k-points): 3.6 min on 16 vCPUs (AMD EPYC 7R43).", "Our DFT code, r²SCAN single point with band energies (16 atoms, 72 k-points, bands at 4 k-points): 23 s on 4 vCPUs (Intel Xeon 6975P-C).", "Our DFT code, r²SCAN DFPT permittivity and Born charges with their ground state (16 atoms, 36 k-points): 8.4 min on 4 vCPUs (AMD EPYC 9R45).", "Our DFT code, r²SCAN DFPT Γ-point phonons with their ground state (16 atoms, 36 k-points): 23 min on 16 vCPUs (AMD EPYC).", "pydefect, finite-size charge corrections, 10 runs: 1 to 3 s each on 4 vCPUs (AMD EPYC), summing to 20 s.", "Its runs, timed or not, include those on the perfect crystal, and any on an element, but not those behind its hull of competing phases."]}}